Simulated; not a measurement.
{"formula": "Rb3AlSe3", "space_group": "C2/m", "property": "effective masses", "method": {"name": "r²SCAN+rVV10 without spin–orbit coupling or phonons, as the bare bands' conductivity masses, averaged over each edge's carriers at 300 K", "program": "The DFT code and BoltzTraP2 26.3.1", "known_error": "We have no test on bands as narrow as its holes', whose masses depend strongly on the functional, and whose real carriers often hop as small polarons, while in our tests the electrons' masses of 12 semiconductors were 8% off HSE06's."}, "notes": ["A carrier's mass is the harmonic mean over directions.", "The distance to the next band is the least at one k-point, among the states within 0.1 eV of the edge.", "A density-of-states mass gives the effective density of states at 300 K, and can lie under the conductivity mass where a band isn't parabolic.", "Coordinates of k are in the reciprocal axes of the conventional cell.", "The remaining notes are on the crystal's structure and ground state.", "The gap in r²SCAN+rVV10 is typically 20 to 30% too narrow, by our tests."], "values": {"electron_mass_mₑ": 0.31, "electron_masses_by_direction_mₑ": {"at 7° from [101]": 0.29, "along b": 0.32, "along [10−1]": 0.32}, "electron_density_of_states_mass_mₑ": 0.3, "effective_density_of_conduction_states_at_300_K_per_cm3": 4.2e+18, "conduction_bottom_at": "Γ", "distance_to_the_next_conduction_band_eV": 1.26, "hole_mass_mₑ": 4.0, "hole_masses_by_direction_mₑ": {"along b": 2.7, "at 2° from the normal to the bc plane": 3.9, "at 2° from c": 7.7}, "hole_density_of_states_mass_mₑ": 3.2, "effective_density_of_valence_states_at_300_K_per_cm3": 1.4e+20, "valence_top_at": "zone-boundary point k = (0, 1, 0)", "distance_to_the_next_valence_band_eV": 0.02}, "structure": {"cell": {"a": 9.072, "b": 13.533, "c": 8.076, "beta": 103.08}, "sites": [["Rb", "4g", 0, 0.1768, 0], ["Rb", "4h", 0, 0.2552, 0.5], ["Rb", "4i", 0.3897, 0, 0.1465], ["Al", "4i", 0.1629, 0, 0.6492], ["Se", "4i", 0.1049, 0, 0.3373], ["Se", "8j", 0.2113, 0.3567, 0.2256]], "relaxed_in": "r²SCAN+rVV10", "starting_structure": "a calculated one, made by putting other elements into a structure from the Materials Project or the Crystallography Open Database and relaxing it with the learned potential PET-OMat"}, "ground_state": {"method": "r²SCAN+rVV10", "program": "dft", "energy_above_hull_meV_per_atom": 0, "magnetic_order": "none"}, "run_times": {"this_property": ["r²SCAN+rVV10 single point with band energies, 6 runs (14 atoms, 3×3×3 k-mesh): from 10 s (bands at 42 k-points) to 35 s (bands at 257 k-points) on 16 vCPUs, summing to 1.9 min.", "BoltzTraP2, band interpolation and Boltzmann transport (14 atoms, 7 bands, 417 irreducible k-points): 14 s on 4 vCPUs (AMD EPYC).", "Together these used 32 vCPU-minutes."]}}